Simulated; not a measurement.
{"formula": "Mg4Ag2Zn3", "space_group": "P-3m1", "property": "optical response and colour of a metal", "method": {"name": "r²SCAN", "program": "dft", "known_error": "In our tests on 21 metals, its reflectance near 633 nm missed the measured one by 4 percentage points in the median, but by 19 to 28 in copper, TiN and AuAl₂, and in an earlier test by 38 in VN."}, "notes": ["The spectrum is that of independent particles, without local fields or spin–orbit coupling. The free electrons' damping isn't calculated, but taken as 0.1 eV. The transitions between bands are smeared by 0.1 eV, and their lifetimes, which would smooth peaks and dips, are left out.", "A reflectance is a flat surface's at normal incidence, and the colour is that of its mirror reflection in daylight. They and ε are means over polarisations. The film is free-standing and has that mean ε, and the sunlight is AM1.5G. The sphere is far smaller than the wavelength, and a value for a range is a mean over photon energy.", "r²SCAN puts the filled d bands of Ag too high, so any transitions from them begin too low, in a true metal by some tenths of an eV.", "The lowest plasmon is taken as the first energy at which ε₁ rises through zero with an ε₂ under 2, or under 5 if that zero is sharp. The strongest peak of energy loss can lie far higher. Over 8 eV ε₁ often grazes zero, so the plasmon can be many eV wide, and another zero could have counted. Its energy hasn't been tested against measurement."], "structure": {"cell": {"a": 4.575, "c": 8.616}, "sites": [["Mg", "2c", 0, 0, 0.3276], ["Mg", "2d", "1/3", "2/3", 0.1126], ["Ag", "2d", "1/3", "2/3", 0.7849], ["Zn", "1a", 0, 0, 0], ["Zn", "2d", "1/3", "2/3", 0.4726]], "relaxed_in": "r²SCAN", "starting_structure": "a calculated one from the Alexandria database"}, "values": {"unscreened_plasma_energy_of_free_electrons_eV": 7.14, "least_unscreened_plasma_energy_over_polarisations_eV": 6.27, "polarisation_of_plasmon_and_onset": "across c", "lowest_plasmon_eV": 10.71, "interband_onset_eV": null, "reflectance_percent": {"450 nm": 83, "550 nm": 81, "633 nm": 79, "650 nm": 79}, "permittivity_at_633_nm": {"ε1": -29, "ε2": 29}, "interband_ε2": {"0.5 eV": 68, "0.75 eV": 39, "1 eV": 34, "1.25 eV": 52, "1.5 eV": 49, "2 eV": 27, "3 eV": 6.3, "5 eV": 1.5}, "plasmonic_quality_−ε1/ε2_at_633_nm": 1.0, "colour_CIELAB": {"L*": 92, "a*": -1, "b*": -1, "C*": 2}, "sunlight_absorbed_by_an_opaque_piece_percent": 20, "daylight_through_a_10_nm_film_percent": 14, "width_of_hyperbolic_range_eV": 0.0, "absorption_of_a_small_sphere_in_water_um2_per_um3": {"400 to 700 nm": 6.8, "700 to 1350 nm": 2.6}, "mean_interband_ε2_from_800_to_2500_nm": 45}, "ground_state": {"method": "r²SCAN", "program": "dft", "energy_above_hull_meV_per_atom": 74, "magnetic_order": "none"}, "notes_on_the_results": {"notes": ["The free electrons' plasma energy is 7.14 eV (7.5 across c and 6.3 along c). The plasmon is given for light polarised across c, where the crystal conducts best. With the transitions between bands, the lowest plasmon lies at 10.71 eV, where that polarisation's ε₁ rises through zero and ε₂, with the free electrons' part, is 0.83.", "Up to 8 eV, the mean ε₂ of the transitions between bands has a local peak of 51 at 1.3 eV. For light polarised across c, the ε₂ of the transitions between bands is already over 1 at 0.3 eV, the lowest energy that is looked at, so no onset is given. A clear window, in which it stays under 1 just above the plasmon, is looked for only where the plasmon lies under 5 eV.", "At 633 nm, depending on the polarisation, it reflects 77% across c and 84% along c, a contrast of 7 points.", "The absorption of a small sphere of it in water has no strong, clear peak between 0.5 and 5 eV, but rises to 286 μm² per μm³ by 5 eV. The sphere's plasmon needs ε₁ near −3.5 and a small ε₂.", "From 1.05 eV to 1.24 eV, ε₁ is negative for one polarisation and positive for another. But to count as hyperbolic it has to be larger in size than ε₂ in both, and no such range is 0.05 eV wide. Within that stretch it comes nearest at 1.13 eV, where ε is −24 + 41i across c and 7.8 + 61i along c.", "The remaining notes are on the crystal's structure and ground state.", "The crystal's relaxation began in space group C2/m with 9 atoms in the primitive cell, and ended within 0.03 Å of the higher symmetry of space group P-3m1."]}, "run_times": {"this_property": ["r²SCAN single point with independent-particle optics (9 atoms, 400 k-points, 106 bands, k·p interpolation between the k-points): 2.0 min on 4 vCPUs (Intel Xeon)."]}}